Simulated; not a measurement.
{"formula": "Hf2ZrPt4Sb4", "space_group": "I-42m", "property": "point defect", "of": {"defect": "Zr vacancy"}, "method": {"name": "r²SCAN supercell at one k-point, searched from several starting structures in PBEsol, corrected for its size, and set against HSE06's band edges", "program": "VASP 6.6.1, with our DFT code for the band edges and the permittivity, and pydefect 0.10.1 for the correction"}, "notes": ["Charges from +4 to −4 were calculated, in a supercell of 55 atoms whose images lie 11.8 Å apart. There, at one mean-value k-point, away from Γ, VASP relaxed 23 defect structures with PBEsol, and then, with r²SCAN, the best at each charge that the defect held. A relaxation stops, often at its first step in the second functional, once it is predicted to gain under 4 meV more in the first or 8 meV in the second, and that gain is counted. One that runs out of steps may have up to 50 meV left. The size correction (after Kumagai and Oba) uses a static permittivity of 17.8 to 18.4 by axis.", "The remaining notes are on the crystal's structure and ground state.", "The gap in r²SCAN is typically 20 to 30% too narrow, by our tests.", "With spin–orbit coupling a gap in r²SCAN is usually too narrow, so it needn't be nearer the real one than the gap without."], "caution": "Some of these results are doubtful; see the notes after them.", "structure": {"cell": {"a": 6.371, "c": 12.482}, "sites": [["Hf", "4d", 0, 0.5, 0.25], ["Zr", "2a", 0, 0, 0], ["Pt", "8i", 0.2358, 0.2358, 0.1321], ["Sb", "4c", 0, 0.5, 0], ["Sb", "4e", 0, 0, 0.2662]], "relaxed_in": "r²SCAN", "starting_structure": "a calculated one from the Open Quantum Materials Database"}, "values": {"host_band_gap_eV": 1.47, "stable_charges": [0, -1, -2, -3, -4], "further_charges_may_be_stable": true, "transition_levels": [{"charges": "0/-1", "above_valence_band_eV": null, "below_conduction_band_eV": null}, {"charges": "-1/-2", "above_valence_band_eV": null, "below_conduction_band_eV": null}, {"charges": "-2/-3", "above_valence_band_eV": null, "below_conduction_band_eV": null}, {"charges": "-3/-4", "above_valence_band_eV": 0.77, "below_conduction_band_eV": 0.69}], "formation_energy_with_fermi_level_at_valence_band_top_eV": {"0": null, "-1": 4.08, "-2": null, "-3": 5.18, "-4": 5.95}, "formation_energy_with_fermi_level_in_mid_gap_eV": 2.98, "growth_for_these_energies": {"favours_the_defect": "most", "chemical_potentials_from_elements_at_0_K_eV": {"Zr": -2.07}, "in_equilibrium_with": ["solid Hf₃Pt₄Sb₄ from OQMD", "solid Zr₃Pt₄Sb₄ from OQMD", "solid HfPt₃ from the Materials Project", "solid PtSb₂ from the Materials Project"]}, "opposite_growth": {"chemical_potentials_from_elements_at_0_K_eV": {"Zr": -1.18}, "in_equilibrium_with": ["solid Hf₃Pt₄Sb₄ from OQMD", "solid Zr₃Pt₄Sb₄ from OQMD", "solid HfPt from the Materials Project", "solid ZrSb from the Materials Project"], "adds_to_formation_energy_eV": 0.89}, "unpaired_electrons": {"0": null, "-1": null, "-2": 2, "-3": 1, "-4": 0}}, "ground_state": {"method": "r²SCAN", "program": "our DFT code", "energy_above_hull_meV_per_atom": 0, "magnetic_order": "none"}, "notes_on_the_results": {"notes": ["Aligned by the mean electrostatic potential, HSE06's valence-band top lies 0.17 eV below r²SCAN's, and its conduction-band bottom 0.03 eV above r²SCAN's, whose gap is 1.27 eV with the supercell's settings. These values leave out spin–orbit coupling, which narrows the ground state's gap by 0.15 eV. Unless it is said below, a deep level stays put while those edges move, so its depth changes by that edge's shift.", "At a charge of 0, −1, −2 and −3 the hole has a wide orbital made of the band's own states, so that hole's energy is counted from the valence-band top, and moves with it from r²SCAN to HSE06.", "At a charge of 0, its 4 nearest Pt (at first 2.69 Å away) move about 0.05 Å outwards, and its 4 nearest Sb (at first 3.19 Å away) move about 0.05 Å inwards. At a charge of −1, with one unpaired electron and 31% of the atoms' spin on three Pt, its 4 nearest Pt (at first 2.69 Å away) move about 0.05 Å outwards, and its 4 nearest Sb (at first 3.19 Å away) move about 0.1 Å inwards. At a charge of −2, with two unpaired electrons and 36% of the atoms' spin on four Pt and one Hf, its 4 nearest Pt (at first 2.69 Å away) move about 0.1 Å outwards, and its 4 nearest Sb (at first 3.19 Å away) move about 0.1 Å inwards. At a charge of −3, with one unpaired electron, its 4 nearest Pt (at first 2.69 Å away) move about 0.1 Å outwards, and its 4 nearest Sb (at first 3.19 Å away) move about 0.1 Å inwards. At a charge of −4, its 4 nearest Pt (at first 2.69 Å away) move about 0.1 Å outwards, and its 4 nearest Sb (at first 3.19 Å away) move about 0.1 Å inwards.", "The following capture's numbers are only for information, and aren't settled, since a carrier has a wide orbital, which so small a cell confines. At a charge of −4 the defect can capture a hole from the valence-band top, which frees 0.77 eV. The atoms then move, by 1.0 amu^½ Å in mass-weighted distance, and give 0.02 eV to phonons, so the emission peaks at 0.75 eV. They relax too little within the cell for the phonons' energy to be told from noise, but by a classical estimate the band is 0.08 eV wide at half its height at 300 K. As it came, that energy is 15 meV, for a Huang–Rhys factor of 1.6, which is only for information. The two states' parabolas cross 5.8 eV up, which is the classical barrier to capture without light. Any error in HSE06's gap passes into these energies.", "The spin isn't settled, since with two unpaired electrons the charge of 0 lies only about 0.09 eV higher than with none; and with three unpaired electrons the charge of −1 lies only about 0.05 eV higher than with one. This method has missed carriers that trap themselves on low-spin Co in its oxides, so it may miss one on Pt here, and a level near a band edge may in truth be deeper.", "These further numbers aren't settled. States at a charge of +2 and +1 aren't counted, since a carrier is too loosely held for this method to be trusted on its energy. If they are counted, then by r²SCAN's own states, at +4, +3, +2, +1, 0, −1, −2, −3 and −4, (+2/+1) lies 0.04 eV above the valence-band top, and (+1/0) lies 0.10 eV above the valence-band top. A carrier in a wide orbital is counted from its band edge there, and moves with it from r²SCAN to HSE06. The energy of so spread a hole depends on the cell. At its one k-point, the perfect crystal's highest filled level lies 0.24 eV below the valence-band top.", "These numbers aren't settled, and are only for information. With the Fermi level at the valence-band top, the formation energy came out at 3.73 eV at a charge of 0 and 4.53 eV at −2. Counted from the valence-band top, the runs put the level (0/−1) at 0.34 eV, the level (−1/−2) at 0.46 eV and the level (−2/−3) at 0.65 eV.", "With the Fermi level at the valence-band top, the formation energy is 4.06 eV at a charge of +4 and 3.81 eV at +3. By these runs those charges are never stable, and in a larger cell the defect may not keep them.", "The energy at a charge of 0 and −2 and the levels beside it aren't settled, since they turn on whether one of its orbitals shifts with a band edge from r²SCAN to HSE06. The size correction reaches 2.4 eV, so the energy at a charge of −3 and −4 is less sure. Each charge's spin was chosen at a k-point that splits degenerate levels, and in PBEsol unless another came close there, so a higher one may be the true one."], "on_the_method": {"known_error": "This sort of defect wasn't checked systematically, but donors' levels deeper than 0.1 eV were 0.4 eV from measured ones on average, and anion vacancies' 0.6 eV; formation energies were 0.5 eV off for Schottky and Frenkel pairs, nearly all in halides, and a like calculation of neutral oxygen vacancies was 0.8 eV off."}}, "run_times": {"this_property": ["Our DFT code, r²SCAN single point (11 atoms, 36 k-points): 18 s on 4 vCPUs (Intel Xeon).", "Our DFT code, HSE06 single point with band energies (11 atoms, 75 k-points, bands at 5 k-points): 4.5 min on 16 vCPUs (Intel Xeon).", "Our DFT code, r²SCAN single point with band energies (11 atoms, 75 k-points, bands at 4 k-points): 11 s on 4 vCPUs (Intel Xeon).", "Our DFT code, r²SCAN DFPT Γ-point phonons, permittivity and Born charges with their ground state (11 atoms, 75 k-points, further k-points of its own for the field's response): 86 s on 16 vCPUs (AMD EPYC).", "pydefect, finite-size charge corrections, 32 runs: 1 to 3 s each on 4 vCPUs (AMD EPYC), summing to 68 s.", "Its runs, timed or not, include those on the perfect crystal, and any on an element, but not those behind its hull of competing phases."]}}